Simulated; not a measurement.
{"property": "migration barrier of a dopant or an impurity", "host": "Y3Al5O12", "host_structure": "garnet", "guest": "Ge", "defect": "interstitial Ge", "charge": 2, "unpaired_electrons": 0, "choice_of_charge": "A rough first look in r²SCAN tried the charges +4, +2 and 0. This one was taken as the lowest of those over part of the gap. It needn't be the stable one at a given Fermi level.", "definition": "The highest point of the lowest path that was found on which the guest can travel without end in at least one direction, counted from the defect's lowest form (a form is a relaxed local minimum), at a fixed charge and spin. As for diffusion in equilibrium, the path needn't pass through that form, though a guest that starts there has to get out of it first. The guest may take a host atom's site while that atom stays beside it (within 3.3 Å for the lowest form, unless the path has a lower one, and about 4.7 Å on the way, or 0.3 Å more in the larger cell). It leaves out the energy to form the defect, and any trapping at others.", "method": "Plane-wave PAW DFT in our DFT code, on the host's r²SCAN lattice, with the supercell fixed and all atoms free. Forms were relaxed from many starts and joined by climbing-image elastic bands, in r²SCAN at 420 eV, in 80 sites with one mean-value k-point. The search then went on from its low forms and hops in 320 sites with the Γ point. In all it took 136 relaxations and 96 bands in r²SCAN. r²SCAN's barrier is from single points on the deciding structures, at 520 eV with one mean-value k-point. HSE06's adds to each of those the change from r²SCAN to HSE06 in the 80-site cell, where both relaxed the forms and the bands. HSE06 had no search of its own. The barrier has no spin polarisation. Single points at 420 eV, with the searches' k-points, then tested the lowest form and the highest saddle against r²SCAN's triplet and, if that lay under 2.5 eV above, against a start with opposite spins. Warnings about magnetism can come from those. A charged cell has a uniform background, and no correction, which would nearly cancel in a barrier. There is no zero-point, thermal, spin–orbit or added dispersion term.", "known_errors": "Against measured barriers of interstitials, r²SCAN missed 13 in covalent semiconductors, mostly silicon, by 0.11 eV on average (at worst 0.75 too low); 5 of H, Li and He in TiO₂, SnO₂ and In₂O₃ by 0.42 eV on average (at worst 1.15 too low); and 10 loosely measured ones, most in nitrides, by 0.43 eV on average (at worst 1.15 too low). HSE06 did about as well. None was of a halogen or in HfO₂, ZrO₂ or Al₂O₃, and a measured barrier can include trapping or be along a harder direction. The search can miss a lower form or path. A second one, with other random starts and twice the effort, moved 3 of 97 barriers by over 0.1 eV. VASP, on the same structures, came within 0.02 eV of 18 r²SCAN barriers of closed-shell defects in hosts with a gap, on average, and 0.11 at worst.", "migration_barrier_eV": {"r2SCAN": 0.91, "HSE06": 0.91}, "r2SCAN_barrier_is_for_travel": "along [1 1 -1]", "directions": {"about": "These are r²SCAN's as relaxed, and those by extent count from form A. Directions and planes are in the conventional cell, and stand for their equivalents, which together may span more dimensions than one path does. All but the lowest had a lighter search, and so are upper bounds.", "r2SCAN_barriers_by_extent_of_travel_eV": {"along [1 1 -1]": 0.91, "in all three dimensions": 1.07}}, "path": {"about": "Structures and energies here are r²SCAN's as relaxed, before the final single points, and energies count from form A. A letter stands for all of a form's copies by symmetry, and a hop may be taken either way. Up to five of the lowest forms are listed, with those on the path. Other atoms than those named may lie well off their sites.", "forms": {"A": {"r2SCAN_energy_eV": 0.0, "is": "Ge between the sites, with a displaced Al atom 2.6 Å from it. Nearest to the guest are 3 O at 1.78 to 1.99 Å."}, "B": {"r2SCAN_energy_eV": 0.32, "is": "Ge between the sites. Nearest to the guest are 3 O at 1.88 to 1.94 Å and 1 O at 2.32 Å."}, "C": {"r2SCAN_energy_eV": 0.37, "is": "Ge between the sites. Nearest to the guest are 4 O at 1.92 to 2.06 Å."}, "D": {"r2SCAN_energy_eV": 0.38, "is": "Ge between the sites. Nearest to the guest are 3 O at 1.80 to 2.03 Å."}, "E": {"r2SCAN_energy_eV": 0.39, "is": "Ge between the sites. Nearest to the guest are 3 O at 1.82 to 1.98 Å."}, "F": {"r2SCAN_energy_eV": 0.75, "is": "Ge between the sites. Nearest to the guest are 2 O at 1.84 Å."}}, "hops": [{"hop": 1, "between": ["A", "F"], "largest_moves": "Al by 1.1 Å and Ge by 0.7 Å", "r2SCAN_energies_along_it_eV": [0.0, 0.17, 0.58, 0.91, 0.75], "is_the_highest": true}, {"hop": 2, "between": ["D", "A"], "largest_moves": "Ge by 1.0 Å and Al by 0.9 Å", "r2SCAN_energies_along_it_eV": [0.38, 0.51, 0.37, 0.11, 0.0]}, {"hop": 3, "between": ["D", "E"], "largest_moves": "Al by 0.6 Å and O by 0.5 Å", "r2SCAN_energies_along_it_eV": [0.38, 0.54, 0.51, 0.45, 0.39]}, {"hop": 4, "between": ["E", "B"], "largest_moves": "Ge by 0.6 Å and Al by 0.5 Å", "r2SCAN_energies_along_it_eV": [0.39, 0.41, 0.39, 0.34, 0.32]}, {"hop": 5, "between": ["B", "C"], "largest_moves": "Ge by 0.5 Å and O by 0.4 Å", "r2SCAN_energies_along_it_eV": [0.32, 0.35, 0.38, 0.37, 0.37]}], "a_sequence_of_hops_that_repeats": [1, 1, 2, 3, 4, 5, 5, 4, 3, 2], "at_the_highest_saddle": "Nearest to the guest are 2 O at 1.81 to 1.87 Å and 1 O at 2.10 Å."}, "r2SCAN_as_relaxed_by_sites_in_the_supercell_eV": {"80": 1.1, "320": 0.91, "80, for the larger cell's form and saddle": 1.1}, "structures": {"about": "The cells are the host's r²SCAN ones. The atoms are those within 4.5 Å of the guest, in Å from it, as r²SCAN relaxed them. The saddle needn't lie beside the lowest form.", "space_group": "Ia-3d (230)", "conventional_cell_ang": [[12.009, 0.0, 0.0], [0.0, 12.009, 0.0], [0.0, 0.0, 12.009]], "supercell_ang": [[12.009, 12.009, 0.0], [12.009, -12.009, 0.0], [-12.009, 0.0, -12.009]], "lowest_form": ["Ge 0.00 0.00 0.00", "O 0.25 -0.24 -1.74", "O -1.79 -0.48 0.49", "O -0.74 1.75 0.59", "O 0.78 -2.25 0.44", "Al 2.01 -1.04 1.08", "Al -2.35 1.21 -0.05", "O 2.72 0.04 -0.18", "O 1.50 0.10 2.37", "Y -0.97 0.47 2.65", "Al 2.09 0.44 -2.03", "O 1.59 2.18 -1.31", "Y 2.14 1.93 1.10", "Al -0.99 -2.73 1.06", "O -2.31 1.20 -1.77", "Y 0.50 -2.64 -2.06", "O -0.65 -1.92 2.76", "O -1.37 -3.11 -0.74", "Y -1.02 0.47 -3.46", "O 2.39 -1.36 -2.60", "Al -0.99 3.54 1.07", "Al 0.47 3.42 -1.93", "O -1.39 -1.96 -3.19", "Al -2.52 -2.52 -1.96", "O 1.42 0.82 -3.76", "O -3.68 -1.30 -1.41", "O -2.91 2.93 0.49", "O 0.79 3.77 1.61", "O -3.40 0.84 2.30", "O -0.72 4.06 -0.76", "O 3.21 -2.19 1.66", "O -1.37 2.86 2.84", "O -2.79 -2.90 1.61", "O -0.62 2.86 -3.20", "Y -4.08 -1.10 1.08", "O -4.29 0.86 -0.11"], "highest_saddle": ["Ge 0.00 0.00 0.00", "O 0.03 0.14 -1.80", "O 0.33 -1.83 0.19", "O -2.05 0.02 0.44", "O -0.76 2.32 0.64", "O 2.52 0.54 -0.14", "O 1.19 0.65 2.31", "Al 2.33 -0.28 1.40", "Al -2.19 1.71 -0.17", "Al -1.34 -2.33 0.95", "Y -1.23 0.94 2.52", "Al 1.80 0.90 -2.17", "Y 0.21 -2.23 -2.20", "Y 1.68 2.50 0.92", "O -0.92 -1.48 2.63", "O 1.33 2.64 -1.44", "O -1.73 -2.73 -0.86", "O 2.14 -0.90 -2.69", "O -2.57 1.65 -1.83", "O 2.97 -1.83 1.61", "Y -1.29 0.90 -3.53", "O -1.68 -1.50 -3.29", "Al -2.82 -2.08 -2.08", "Y 1.72 -3.58 0.91", "O 2.10 -3.32 -1.47", "O -3.09 -2.45 1.51", "O 1.13 1.28 -3.87", "O -0.68 -3.97 1.31", "O -3.95 -0.85 -1.49", "Al -1.22 4.05 1.02", "Al 3.24 -2.11 -2.05", "Al 0.20 3.90 -2.04", "Al 0.22 -2.07 3.91", "O -3.71 1.29 2.17", "Y -4.35 -0.60 0.94", "Al 1.72 0.98 4.03"]}, "warnings_in_any_run_including_those_set_aside": {"cutoff_below_recommended": "The cutoff of 420 eV is below the recommended 500 eV.", "neb_end_point": "The first end point is at least 0.034 eV higher than another geometry on the same side of the energy maximum, so the barrier from this end point is underestimated."}, "run_times": ["a first look at one charge, with several r²SCAN relaxations side by side, in our DFT code (81 atoms): 136 s on 16 vCPUs (AMD EPYC).", "a stretch of the search, which is many r²SCAN relaxations and elastic bands, in our DFT code, 3 runs (81 to 321 atoms): 4,231 to 6,098 s each on 16 vCPUs (AMD EPYC).", "r²SCAN single point, in our DFT code, 2 runs (81 atoms): 13 to 16 s each on 16 vCPUs (AMD EPYC).", "r²SCAN single point, at the higher cutoff and on the finer mesh, in our DFT code, 3 runs (321 atoms): 88 to 92 s each on 16 vCPUs (AMD EPYC).", "relaxations in r²SCAN and then in HSE06, in our DFT code (81 atoms): 77 s on 16 vCPUs (AMD EPYC).", "elastic bands in r²SCAN and then in HSE06, with their ends' relaxations, in our DFT code, 2 runs (81 atoms): 280 to 454 s each on 16 vCPUs (AMD EPYC).", "HSE06 single point, in our DFT code (81 atoms): 30 s on 16 vCPUs (AMD EPYC).", "r²SCAN single points that test a closed shell against spin-polarised states, in our DFT code, 3 runs (81 to 321 atoms): 40 to 216 s each on 16 vCPUs (AMD EPYC)."]}